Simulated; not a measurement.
{"formula": "La2YSb3", "space_group": "C2/m", "property": "electric field gradients and quadrupole couplings", "method": {"name": "r²SCAN+rVV10", "program": "dft", "known_error": "In our tests on 74 crystals, 83 quadrupole couplings of various elements lay typically 10% from the measured ones, and within 25% four times in five, though small ones can be far off."}, "notes": ["The gradients are for atoms at rest. Vzz is the tensor's principal value of largest size. A coupling is the size of eQVzz/h, for the isotope's tabulated quadrupole moment Q (Stone, IAEA, INDC(NDS)-0833, 2021). A site's number counts its element's sites in the structure's order.", "Spin–orbit coupling is left out, which can move the gradients at and beside Sb. In our tests it moved some heavy elements' by next to nothing, and Bi's in Bi₂Se₃ by over half.", "At La1, La2, La3 and Y, a coarser mesh of k-points may change the gradient by up to a quarter, or by 0.04 × 10²¹ V/m² where it is small."], "caution": "Some of these results are doubtful; see the notes after them.", "structure": {"cell": {"a": 7.862, "b": 13.616, "c": 7.857, "beta": 109.5}, "sites": [["La", "2a", 0, 0, 0], ["La", "2d", 0, 0.5, 0.5], ["La", "4g", 0, 0.3354, 0], ["Y", "4h", 0, 0.1675, 0.5], ["Sb", "4i", 0.239, 0, 0.7396], ["Sb", "8j", 0.2489, 0.1702, 0.2581]], "relaxed_in": "r²SCAN+rVV10", "starting_structure": "a calculated one from the Alexandria database"}, "values": {"sites": {"La1": {"Vzz_1e21_V_per_m2": -2.59, "asymmetry": 0.04, "isotope": "139La", "quadrupole_coupling_size_MHz": 12.9, "highest_NQR_line_MHz": 2.76}, "La2": {"Vzz_1e21_V_per_m2": -0.6, "asymmetry": 0.0, "isotope": "139La", "quadrupole_coupling_size_MHz": 3.0, "highest_NQR_line_MHz": 0.643}, "La3": {"Vzz_1e21_V_per_m2": 1.3, "asymmetry": 0.52, "isotope": "139La", "quadrupole_coupling_size_MHz": 6.47, "highest_NQR_line_MHz": 1.35}, "Y": {"Vzz_1e21_V_per_m2": -0.12, "asymmetry": 0.8}, "Sb1": {"Vzz_1e21_V_per_m2": -2.74, "asymmetry": 0.11, "Vzz_axis": "towards a neighbouring La", "isotope": "121Sb", "quadrupole_coupling_size_MHz": 36.0, "highest_NQR_line_MHz": 10.8}, "Sb2": {"Vzz_1e21_V_per_m2": -2.59, "asymmetry": 0.1, "Vzz_axis": "towards a neighbouring La", "isotope": "121Sb", "quadrupole_coupling_size_MHz": 34.0, "highest_NQR_line_MHz": 10.2}}}, "ground_state": {"method": "r²SCAN+rVV10", "program": "dft", "energy_above_hull_meV_per_atom": 11, "magnetic_order": "none"}, "notes_on_the_results": {"notes": ["By Löwdin's projections, Sb1's p orbital along the axis of Vzz holds 1.31 electrons, and the two across it 1.32 each on average; Sb2's p orbital along the axis of Vzz holds 1.31 electrons, and the two across it 1.32 each on average. These counts move charge from anions to cations, so they compare only between sites with like neighbours, and to about 0.03 electron. In our tests an imbalance of under 0.2 electron followed the gradient poorly.", "Where the asymmetry is near 1, Vzz's sign and axis say little."]}, "run_times": {"this_property": ["r²SCAN+rVV10 single point with electric field gradients, 2 runs (12 atoms): 20 s (294 k-points) and 36 s (8×8×8 k-mesh) on 16 vCPUs (Intel Xeon).", "r²SCAN+rVV10 single point (12 atoms, 294 k-points): 55 s on 16 vCPUs (Intel Xeon).", "Together these used 30 vCPU-minutes."]}}